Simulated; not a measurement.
{"film": "Mo2N", "face": "β-Mo₂N(001)", "precursor": "MoI4", "co_reactants": ["(CH3)2NNH2"], "about": "A calculated cycle of thermal atomic layer deposition (ALD), in growth on one face of the film itself, so it says nothing of nucleation on another material. Its values are calculated, and use a measurement only where they say so. The precursor and the process may never have been tried, and volatility wasn't calculated. * marks an adsorbed species, (g) a gas and (s) a solid. Formulas show which atoms are joined, and no multiple bonds.", "caveat": "In rev-vdW-DF2's tests of this slab with Cl, CO and an adatom, a finer k-mesh than the energies' moved an energy of adsorption by up to 0.03 eV (1.3%), a wider cell (where the site was the same) by 0.01 eV (0.4%), and more held layers by 0.01 eV (0.6%), where the percentages are of those energies' mean size. In rev-vdW-DF2 3.5% of the bulk crystal's phonon modes are imaginary, down to 125i cm⁻¹, so it may distort, though this slab didn't. By that functional's static energies this ending would take up more N wherever the film is stable, so a lone fragment here binds to a face that would probably be partly covered. Vibrations are taken on a rigid slab, so by the reduced mass the stretch of a bond to one of its N, other than H's, can be a quarter or more too low. The film is taken to be this form of the crystal, though it may grow in another, or be amorphous.", "series": ["Thermal ALD on β-Mo₂N(001) with (CH3)2NNH2, in which the metal's precursor changes", "Thermal ALD on β-Mo₂N(001) from MoI4, in which the co-reactant changes", "Thermal ALD from MoI4 and (CH3)2NNH2, in which the film or its face changes"], "conditions": "MoI4 at 10 Pa for 2 s, then (CH3)2NNH2 at 100 Pa for 10 s, each followed by 5 s in vacuum.", "method": {"slab": "The slab was cut from the crystal at rev-vdW-DF2's lattice (a = 4.244, c = 7.987 Å), and is 10.3 Å thick, with its lowest 67% of atoms held and Mo and N outermost. In rev-vdW-DF2 it had the lowest surface energy of 12 endings with the film's own formula, of 8 low-index faces that aren't polar, each in its smallest cell.", "dft": "Plane-wave PAW DFT in our DFT code. Each adsorbed fragment and each step was calculated alone on a slab about 11 to 14 Å wide. Learned potentials proposed poses and paths, and rev-vdW-DF2 gave the structures and the adsorbates' harmonic vibrations. r²SCAN+rVV10, optB88-vdW and RPBE are single points on those. optB88-vdW is close kin to rev-vdW-DF2, so their agreement shows little. RPBE has no dispersion, and can leave a molecule unbound on those structures, which acts as a false barrier to its landing, so its kinetics means little for bulky precursors.", "network": "The steps were listed by rule: the loss of each ligand, the scissions of small fragments, chosen transfers of H and of ligands, and the ways to volatile products. A step outside that list may be faster. A metal complex or silane that any of our cycles doses is taken only in the pose in which it lands, even where a step makes it on the face. Some have a form that is lower by 0.2 to about 2 eV, so such a step can be far too slow. A larger ligand breaks down only by the one or two routes that a rough search with the learned potential PET-MAD found easiest, and takes H in one order. That choice matters: for one Ru precursor, adding other cycles' carbon fragments cut the growth 7 to 600 times, and the precursor's own deposition thousands of times. On a nitride the metal can also take one NH3, or a fragment of it, which may have fewer H as ligands leave. It keeps that while its other ligands leave in one assumed order. The metal and its N then join a nitride as at a kink, bare or with one adsorbed O, or in the further run with one halogen, and nitrides can grow in every run. No N bridges two adsorbed metal atoms, and the slab's own N can be bonded to, but leaves only by way of the solid. An amine or a hydrazine gives the metal N only by breaking on the face. For crowding, species with only N, H and the metal count as a co-reactant's, whichever reactant brought their N.", "rates": "Harmonic transition-state theory, on the adsorbates' own modes less a saddle's lowest, with those under 50 cm⁻¹ raised to that, and ideal gases with their full entropy. There's no tunnelling, and equivalent paths count once. Diffusion and a molecule's landing in its adsorbed state are assumed to have no barrier. An atom joins or leaves a solid, with no barrier, as a bare adatom. On a flat face a lone one usually lies well above the solid, so the last ligand may leave more easily at a real step or island. A metal atom can also do so with one of the face's O, as at a kink, and in a further run with one halogen. Either can give etching, which may or may not be real. Where DFT's layers of a compound film's own elements, or of Al or Zn, gather into islands, atoms also pass straight between those and the solids, which can speed etching as well as growth, though a step's values are a lone adatom's. Other atoms first have to leave theirs.", "simulation": "Our own mean-field rate equations, with 15 sites a nm² and nothing fitted to measurements, ran from the clean face for up to 100 cycles. Residues can go on building up for thousands, so even a growth that isn't marked as still changing may later fall, or stop. By-products never return, one with a metal, Si or B but no C or H leaves no faster than its vapour pressure in that functional allows (where it isn't also a reactant, and the calculated solids and 100 Pa of O2 can make it up; RPBE's is often many powers of ten above the others', and can give false etching), and the face keeps its structure. In a cycle, residues stay on top and block the face, and a solid that their chemical potentials favour is only noted. The precursor was also run by itself, on the steps that all its cycles on this face share, and once more with its metal's carbides, nitrides, oxides and phosphides free to grow and one atomic layer of the film within reach. Any carbon of its own can also become graphite, with no barrier, in a third such run, and in no other. In those three its own O, and its N except on a nitride, are crowded as its other fragments are. No other solid has a surface of its own, so the model can miss the growth of an oxide that ends a real window. The cycles ended sooner only where they repeated exactly, or were very slow to integrate. Any others are marked as still changing if their deposit varied by over 5% plus 0.005 atoms a nm² in the last 30, unless they swing. A swing's mean can depend on the time steps. The metal and each calculated compound of the film's two elements can grow, with no barrier to nucleation or to mixing, though a bare metal atom reaches a compound only through its pure solid, and one atomic layer of the earlier film can react in each cycle, or in the whole of a reactant's run by itself. Many windows rest on that depth. Bare foreign adatoms that are under 1e-20 a site name no solid, unless the face also holds islands of them, or bare carbon chains.", "crowding": "A fragment's binding weakens as in DFT's layers of it, or of one with the same two or more atoms other than H, and steeply beyond the densest, which a small cell can make too sharp for a large ligand. Any other, and NH3, is raised by the layer's spreading pressure times its van der Waals footprint, and if it's volatile by at most its binding. Any attraction in DFT's layers is left out, unless single atoms gather into islands. A gas with a calculated vapour pressure counts as volatile above 1e-4 Pa, a sharp switch that can itself start or stop the growth. Only this cycle's own layers lend their curves, so another cycle on this face may crowd the same fragment differently. A molecule that may lie on top of the layer takes almost no room, so one that evaporates slowly can pile up past a layer. A metal complex's saddle is raised as its reactants are, and any other by the mean of its two sides. There are no hydrogen bonds between unlike species, so NH3 and H2O are hindered too much. In 5678 of our rev-vdW-DF2 calculations of a fragment or a saddle in a layer of another, made after this rule was chosen, the mean rise was 0.52 eV, and 0.80 eV by this rule, whose mean error was 0.50 eV (77% of the rises' mean size). 40% of those layers were of O, CO, Cl or F, and 75% on pure metals. A full layer can jam, since a step's products need their whole size in it, which can give a false lack of growth. Growth can be very sensitive to those sizes: making one residue 7% smaller cut one cycle's a hundredfold, and giving fragments that differ only in H their own sizes, in place of one, moved some onsets by over 200 K, in several functionals alike. The model also assumes that H crowds only H, that bare metal atoms crowd only each other, that a co-reactant's own O, N, halogen, Si, B, Al or Zn species crowd only each other (but for O beside a halide or oxide precursor), and that all the rest crowd each other. In DFT's layers those groups do crowd each other. The assumption stands in for a real layer's defects and for reactions on top of it, so the groups' amounts can add up to more than a real face holds. One further run has a single group. Where a layer was calculated in two cells, and its lone fragment binds more strongly in the wider one than in the narrower, that gain is left out, as is any smaller repulsion."}, "checks_against_measurements": ["This model missed our pass mark against published processes (70% of each outcome right, and temperatures within 50 K, better than guessing their median and 75% in order). So did an earlier version, whose cases guided its changes. It ran at its own doses, on flat faces, and is fitted to no case, but wasn't built blind to any. Growth counted, self-limited or not, at any temperature that the paper tried, unless one foreign solid stayed favoured. The figures are rev-vdW-DF2's. Its new cases are too few for a pass. Of 6 processes that grew the metal, it grew it in 3, but all of those are just old cases with one more dose. In 6 that grew an oxide or a nitride, it grew no metal, but nothing else either. For 7 precursors, its temperatures of decomposition were a mean 219 K from the published ones (42% of the absolute temperature; +162 K with its sign), or 120 K (23%; +40 K) if their carbon can become graphite, against 85 K for guessing their median. Many of the published ones are only upper bounds, and one is disputed. On the old cases, which are no test of the changes, it grew the metal in 19 of the 24 that did (RPBE in 4, and rev-vdW-DF2 in 2 if every adsorbate crowds every other), and wrongly in 3 of the 11 that didn't. It was off by 78 K (16%; +58 K) in 18 lowest reported temperatures of growth, against 47 K for guessing, and by 267 K (50%; +255 K) in 8 of decomposition, or 126 K (24%; +37 K) with graphite, against 86 K. Temperatures outside 50 to 650 °C count as those ends, and without graphite 9 of the 15 precursors didn't decompose below 650 °C. Most of the processes that grew the metal burn the ligands of Ru, Rh or Ir, and none confirms the model's growth from a chloride, or of a silicide or an aluminide.", "The model also missed our pass mark on published processes for Co, Cu, Ni, Pt, W and four nitrides, with no silicide or aluminide among them. They were listed beforehand, but the model was then changed after runs on closely related cycles, and a few weren't calculated. In rev-vdW-DF2 it grew the metal in 13 of 15 that did (7 if every adsorbate crowds every other, and 4 in RPBE), though two of those were only a Cu precursor's own decomposition. The count stayed at 13 until more of nitrogen's steps were added, which made it 14, but that came after these results had been seen, so the gain is no test. It grew the metal in just 2 of 12 more that had been set aside as poorer tests. It grew a conducting nitride in 2 of 10 that did, and only from 450 °C. Of 28 that gave an oxide, another nitride or nothing, it wrongly grew the conductor in 11 (4 with that crowding), and nothing in 14. With O₂ or O₃ as the only co-reactant, all 12 processes of Co, Cu, Ni and W really gave oxides, but it gave the metal in 7. It was off by a mean 122 K (23% of the absolute temperature; +89 K with its sign) in 11 lowest reported temperatures of growth, most of all on the nitrides, against 79 K for guessing their median. In 11 temperatures of decomposition, many only bounds and none on Cu or Ni, it was off by 264 K (51%; +264 K), or 135 K (26%; +84 K) with graphite, against 66 K. Those figures count as 650 °C the 2 that didn't grow below that, and the 7 that didn't decompose (1 with graphite).", "Against the tabulated enthalpies of 26 whole reactions of 12 precursors (halides, carbonyls and RuO₄), for each molecule of precursor, the mean absolute error was 1.57 eV (47% of the mean size) in rev-vdW-DF2, 1.59 (47%) in r²SCAN+rVV10, 1.94 (57%) in optB88-vdW and 1.76 (52%) in RPBE. Every one was too far uphill in every method, so the methods' spread doesn't show this error. VASP repeated three of them in all but RPBE, and was a further 0.05 to 0.36 eV uphill (2% to 13% of the error). In rev-vdW-DF2, 93 differences between them of over 0.3 eV (5.1 on average) were 15% off, and 95% had the right sign. So rev-vdW-DF2 missed our pass mark (0.5 eV and 15%). For 3 that burn two precursors' ligands, the mean absolute error was 5.53 eV (8.9% of the mean size) in rev-vdW-DF2, 4.46 (7.1%) in r²SCAN+rVV10, 5.67 (9.1%) in optB88-vdW and 4.88 (7.8%) in RPBE. So rev-vdW-DF2 missed our pass mark (the same).", "Against 15 barriers of small molecules on Ru, Rh, Ir and NiAl, derived from measurements (three are those of functionals that match molecular beams, one of them RPBE), the mean absolute error was 0.41 eV (46% of the mean size) in rev-vdW-DF2, 0.50 (55%) in r²SCAN+rVV10, 0.35 (39%) in optB88-vdW and 0.16 (18%) in RPBE. On average rev-vdW-DF2 put the 7 from the gas 0.56 eV (77%) too low, the 5 splittings on the surface 0.29 eV (31%) too low and the 3 recombinations 0.28 eV (22%) too high. In rev-vdW-DF2, 29 differences between them of over 0.2 eV (0.87 on average) were 58% off, and 86% had the right sign. So rev-vdW-DF2 missed our pass mark (0.2 eV and 25%, with differences under 50% off and 85% right in sign). RPBE met it. Trends between faces are barely tested. No measured case had a halogen, a precursor or a large ligand, or was on Mo or a silicide.", "Against 9 binding energies of H, O and small molecules on Ru, Rh and Ir, derived from measurements, the mean absolute error was 0.33 eV (29% of the mean size) in rev-vdW-DF2, 0.49 (43%) in r²SCAN+rVV10, 0.33 (29%) in optB88-vdW and 0.29 (25%) in RPBE. In rev-vdW-DF2, all of them were too strong. RPBE's error is mostly that of NH₃ and two alkanes, which it binds too weakly or not at all. In rev-vdW-DF2, 7 differences between them of over 0.2 eV (0.61 on average) were 25% off, and 100% had the right sign. So rev-vdW-DF2 missed our pass mark (0.2 eV and 25%, with differences under 50% off and 85% right in sign). Trends between faces are barely tested. No measured case had a halogen, a precursor or a large ligand, or was on Mo or a compound."], "this_network": {"fragments": 89, "steps": {"with a saddle": 138, "with no saddle on their lowest proposed path": 7, "with an estimated top": 24, "dropped, since a fragment of theirs falls apart by itself": 2, "left out for want of a value": 9}, "layers": 13, "left_out_such_as": ["Mo(NH2)I4* + H* → Mo(NH2)I3* + HI*", "Mo(NH)I4* → Mo(HI)NI3*", "Mo(NH)I4* → MoI4* + NH*", "Mo(NH)I4* + H* → Mo(NH)I3* + HI*", "Mo(NH2)I3* → Mo(HI)(NH)I2*", "Mo(NH2)I3* + H* → Mo(NH2)I2* + HI*"]}, "how_steps_are_given": "Each functional's list is the reaction energy and the barrier (electronic, in eV), and log10 of the rate constant per second at 200, 300 and 400 °C. All are for the bare face, and count from reactants that lie apart, so crowding changes them. A rate is the constant times each reactant's coverage, and a landing's is for one site at its dose's pressure. The bonds and the prefactor are rev-vdW-DF2's, and the prefactor goes with the electronic barrier at 300 °C. The lists of fastest steps rank only scissions, chosen transfers and desorption, and not additions or most other reverse steps, which may be faster.", "cycle": {"simulation": "rev-vdW-DF2's at 350 °C", "outcome": "unlimited growth, with solid C favoured", "its last cycle's balance for each Mo atom, to two figures, without traces but with side reactions, which an endless supply of gas can make huge": "MoI4(g) + 0.54 (CH3)2NNH2(g) → 0.45 Mo2N(s) + 0.088 MoN(s) + 0.49 CH3NCH2(g) + 0.13 HCN(g) + 0.98 H2(g) + 2 I2(g) + 0.05 I(g)", "doubt": "For its gases to leave at 350 °C, the model's crowding has to weaken their binding: I2's by at least 3.3 eV. On a real face they may stay, or react in another way.", "route": "One closed route along that cycle's net flows, for one unit of Mo2N. Others run beside it, so its net reaction needn't be the balance.", "net": {"reaction": "2 MoI4(g) + (CH3)2NNH2(g) → Mo2N(s) + CH3NCH2(g) + 3/2 H2(g) + 4 I2(g)", "electronic energy, and free energy at 200, 300 and 400 °C with each gas at 1 bar, in eV": {"rev-vdW-DF2": [1.37, -0.99, -1.38, -1.77], "r²SCAN+rVV10": [2.71, 0.35, -0.04, -0.43], "optB88-vdW": [1.68, -0.68, -1.07, -1.46], "RPBE": [2.33, -0.03, -0.42, -0.82]}, "agreement": "The functionals agree on the sign at 300 °C, where they differ by up to 1.34 eV, or 184% of its mean size."}, "doses": [{"dose": "MoI4", "sum": "2 MoI4(g) + N* → Mo2N(s) + 4 I2(g)", "steps": [{"step": "MoI4(g) → MoI2* + 2 I*", "times": "2", "note": "No minimum was found for MoI4*, whose pieces stand for it.", "rev-vdW-DF2": [-7.53, 0.0, 3.5, 3.5, 3.4], "r²SCAN+rVV10": [-7.86, 0.0, 3.5, 3.5, 3.4], "optB88-vdW": [-7.4, 0.0, 3.5, 3.5, 3.4], "RPBE": [-4.87, 0.0, 3.5, 3.5, 3.4]}, {"step": "MoI2* + I* → MoI3*", "times": "2", "rev-vdW-DF2": [0.95, 1.39, -2.4, 0.2, 2.0], "r²SCAN+rVV10": [0.99, 1.19, -0.3, 1.9, 3.5], "optB88-vdW": [0.93, 1.25, -0.9, 1.4, 3.0], "RPBE": [0.99, 1.12, 0.4, 2.5, 4.0], "bonds_at_the_saddle": "Mo–I 2.79 Å", "log10_prefactor": 12.4}, {"step": "MoI3* + N* → MoNI3*", "times": "2", "note": "Its top isn't a converged saddle, but is held where a learned potential's was.", "rev-vdW-DF2": [-0.56, 0.52, 6.7, 7.7, 8.3], "r²SCAN+rVV10": [-0.62, 0.47, 7.2, 8.1, 8.7], "optB88-vdW": [-0.58, 0.51, 6.8, 7.7, 8.4], "RPBE": [-0.56, 0.56, 6.3, 7.4, 8.1], "log10_prefactor": 12.2}, {"step": "MoNI3* → MoNI2* + I*", "times": "2", "rev-vdW-DF2": [-0.45, 0.04, 11.9, 12.0, 12.0], "r²SCAN+rVV10": [-0.48, 0.04, 11.9, 12.0, 12.0], "optB88-vdW": [-0.4, 0.04, 11.9, 12.0, 12.0], "RPBE": [-0.42, 0.05, 11.7, 11.9, 11.9], "bonds_at_the_saddle": "Mo–I 3.31 Å", "log10_prefactor": 12.3}, {"step": "MoNI2* → MoNI* + I*", "times": "2", "rev-vdW-DF2": [-0.56, 0.01, 12.2, 12.2, 12.2], "r²SCAN+rVV10": [-0.55, 0.02, 12.1, 12.1, 12.1], "optB88-vdW": [-0.53, 0.01, 12.1, 12.1, 12.2], "RPBE": [-0.76, 0.03, 11.9, 12.0, 12.0], "bonds_at_the_saddle": "Mo–I 3.30 Å", "log10_prefactor": 12.3}, {"step": "MoNI* → MoN* + I*", "times": "2", "rev-vdW-DF2": [0.11, 0.22, 10.1, 10.5, 10.8], "r²SCAN+rVV10": [0.21, 0.27, 9.5, 10.0, 10.4], "optB88-vdW": [0.13, 0.23, 10.0, 10.4, 10.7], "RPBE": [0.45, 0.45, 8.3, 9.2, 9.9], "bonds_at_the_saddle": "Mo–I 3.54 Å", "log10_prefactor": 12.4}, {"step": "MoN* → MoN(s), as at a kink, with no saddle by assumption", "times": "2", "reaction_energy_eV": {"rev-vdW-DF2": -1.64, "r²SCAN+rVV10": -1.71, "optB88-vdW": -1.57, "RPBE": -1.44}}, {"step": "2 MoN(s) → Mo2N(s) + N*", "reaction_energy_eV": {"rev-vdW-DF2": -0.16, "r²SCAN+rVV10": -0.08, "optB88-vdW": -0.11, "RPBE": -0.35}}, {"step": "2 I* → I2(g)", "times": "4", "note": "No minimum was found for I2*, whose pieces stand for it.", "rev-vdW-DF2": [5.41, 5.41, -41.5, -31.6, -24.7], "r²SCAN+rVV10": [5.85, 5.85, -46.2, -35.5, -28.0], "optB88-vdW": [5.37, 5.37, -41.1, -31.3, -24.4], "RPBE": [4.12, 4.12, -27.8, -20.3, -15.1], "log10_prefactor": 15.9}]}, {"dose": "(CH3)2NNH2", "sum": "(CH3)2NNH2(g) → CH3NCH2(g) + 3/2 H2(g) + N*", "steps": [{"step": "(CH3)2NNH2(g) → (CH3)2NNH2*", "rev-vdW-DF2": [-1.85, 0.0, 5.0, 5.0, 4.9], "r²SCAN+rVV10": [-2.02, 0.0, 5.0, 5.0, 4.9], "optB88-vdW": [-1.9, 0.0, 5.0, 5.0, 4.9], "RPBE": [-0.53, 0.0, 4.7, 4.0, 3.5]}, {"step": "(CH3)2NNH2* → N(CH3)2* + NH2*", "rev-vdW-DF2": [-1.8, 0.19, 11.6, 11.9, 12.1], "r²SCAN+rVV10": [-1.93, 0.26, 10.9, 11.3, 11.6], "optB88-vdW": [-1.86, 0.17, 11.9, 12.1, 12.3], "RPBE": [-1.76, 0.2, 11.5, 11.8, 12.0], "bonds_at_the_saddle": "N–N 1.78 Å", "log10_prefactor": 13.6}, {"step": "N(CH3)2* → CH3NCH2* + H*", "rev-vdW-DF2": [-0.66, 0.49, 8.9, 9.6, 10.0], "r²SCAN+rVV10": [-0.59, 0.54, 8.4, 9.1, 9.7], "optB88-vdW": [-0.51, 0.58, 8.0, 8.8, 9.3], "RPBE": [-0.36, 0.7, 6.7, 7.7, 8.4], "bonds_at_the_saddle": "C–H 1.48 Å", "log10_prefactor": 13.9}, {"step": "CH3NCH2* → CH3NCH2(g)", "rev-vdW-DF2": [2.5, 2.5, -8.4, -3.8, -0.6], "r²SCAN+rVV10": [2.68, 2.68, -10.3, -5.4, -1.9], "optB88-vdW": [2.44, 2.44, -7.8, -3.3, -0.2], "RPBE": [1.28, 1.28, 4.6, 6.9, 8.5], "log10_prefactor": 18.2}, {"step": "NH2* → NH* + H*", "rev-vdW-DF2": [-0.28, 1.1, 2.9, 4.7, 6.0], "r²SCAN+rVV10": [-0.14, 1.23, 1.5, 3.5, 5.0], "optB88-vdW": [-0.21, 1.15, 2.4, 4.3, 5.6], "RPBE": [-0.09, 1.25, 1.4, 3.4, 4.9], "bonds_at_the_saddle": "N–H 1.34 Å", "log10_prefactor": 14.4}, {"step": "NH* → H* + N*", "rev-vdW-DF2": [-0.07, 1.09, 2.9, 4.7, 6.0], "r²SCAN+rVV10": [-0.04, 1.09, 2.9, 4.7, 5.9], "optB88-vdW": [-0.01, 1.12, 2.5, 4.4, 5.7], "RPBE": [0.01, 1.11, 2.6, 4.5, 5.8], "bonds_at_the_saddle": "N–H 1.45 Å", "log10_prefactor": 14.3}, {"step": "2 H* → H2*", "times": "3/2", "rev-vdW-DF2": [0.37, 0.56, 6.6, 7.8, 8.6], "r²SCAN+rVV10": [0.29, 0.45, 7.8, 8.8, 9.4], "optB88-vdW": [0.26, 0.44, 7.8, 8.8, 9.4], "RPBE": [0.26, 0.42, 8.0, 8.9, 9.6], "bonds_at_the_saddle": "H–H 1.35 Å", "log10_prefactor": 12.7}, {"step": "H2* → H2(g)", "times": "3/2", "rev-vdW-DF2": [0.58, 0.58, 9.6, 10.5, 11.2], "r²SCAN+rVV10": [0.69, 0.69, 8.4, 9.5, 10.3], "optB88-vdW": [0.55, 0.55, 9.9, 10.7, 11.3], "RPBE": [0.33, 0.33, 12.3, 12.7, 13.0], "log10_prefactor": 15.6}]}]}, "competing_reactions": {"fastest_steps_of_each_reactant_and_ligand": {"(CH3)2NNH2*": [{"step": "(CH3)2NNH2* → N(CH3)2* + NH2*", "values": "as above"}, {"step": "(CH3)2NNH2* → CH3N(CH2)NH2* + H*", "rev-vdW-DF2": [-0.49, 0.63, 7.2, 8.1, 8.7], "r²SCAN+rVV10": [-0.49, 0.68, 6.7, 7.7, 8.4], "optB88-vdW": [-0.43, 0.72, 6.3, 7.3, 8.1], "RPBE": [-0.3, 0.8, 5.4, 6.6, 7.5], "bonds_at_the_saddle": "C–H 1.46 Å", "log10_prefactor": 13.7}, {"step": "(CH3)2NNH2* → (CH3)2NNH2(g)", "rev-vdW-DF2": [1.85, 1.85, -0.8, 2.4, 4.7], "r²SCAN+rVV10": [2.02, 2.02, -2.6, 0.9, 3.4], "optB88-vdW": [1.9, 1.9, -1.2, 2.1, 4.4], "RPBE": [0.53, 0.53, 13.0, 13.1, 13.1], "log10_prefactor": 18.7}]}, "the_precursor_alone": {"about": "One dose and purge of the precursor on the clean face at 400 °C, in rev-vdW-DF2's simulation.", "gases_given_off_less_taken_up_per_nm2": {"I2(g)": 22, "MoI4(g)": -12, "I(g)": 0.21, "MoI3(g)": 0.048}, "left_on_each_nm2": {"I*": 5.6, "N*": 5.0}, "doubt": "For its gases to leave at 400 °C, the model's crowding has to weaken their binding: I2's by at least 3.2 eV and I's by at least 1.8 eV. On a real face they may stay, or react in another way.", "one_of_its_routes": "MoI4(g) → Mo(s) + 2 I2(g)", "steps": [{"step": "MoI4(g) → MoI2* + 2 I*", "values": "as above"}, {"step": "MoI2* → MoI* + I*", "rev-vdW-DF2": [-0.14, 0.07, 11.7, 11.9, 12.0], "r²SCAN+rVV10": [-0.05, 0.11, 11.3, 11.5, 11.6], "optB88-vdW": [-0.09, 0.1, 11.4, 11.6, 11.7], "RPBE": [0.07, 0.22, 10.1, 10.5, 10.8], "bonds_at_the_saddle": "Mo–I 3.19 Å", "log10_prefactor": 12.5}, {"step": "MoI* → Mo* + I*", "rev-vdW-DF2": [-0.14, 0.15, 11.0, 11.3, 11.5], "r²SCAN+rVV10": [0.02, 0.17, 10.8, 11.1, 11.3], "optB88-vdW": [-0.1, 0.14, 11.1, 11.4, 11.5], "RPBE": [-0.03, 0.1, 11.5, 11.7, 11.8], "bonds_at_the_saddle": "Mo–I 3.20 Å", "log10_prefactor": 12.6}, {"step": "2 I* → I2(g)", "times": "2", "values": "as above"}, {"step": "Mo* → Mo(s)", "reaction_energy_eV": {"rev-vdW-DF2": -2.04, "r²SCAN+rVV10": -2.27, "optB88-vdW": -1.96, "RPBE": -2.14}}]}, "by_thermodynamics": {"about": "Each reactant's most favourable overall reaction by itself or with the film, whatever its rate, among the calculated solids and this network's gases, by rev-vdW-DF2's free energy at 300 °C.", "MoI4": {"reaction": "Mo2N(s) + MoI4(g) → 2 MoI2(s) + MoN(s)", "electronic energy, and free energy at 200, 300 and 400 °C with each gas at 1 bar, in eV": {"rev-vdW-DF2": [-2.75, -1.49, -1.24, -0.99], "r²SCAN+rVV10": [-2.75, -1.49, -1.24, -1.0], "optB88-vdW": [-2.88, -1.62, -1.37, -1.12], "RPBE": [-1.06, 0.2, 0.45, 0.7]}, "agreement": "The functionals disagree on the sign at 300 °C, where they differ by up to 1.82 eV, or 169% of its mean size."}, "(CH3)2NNH2": {"reaction": "6 Mo2N(s) + (CH3)2NNH2(g) → 2 Mo2C(s) + 8 MoN(s) + 4 H2(g)", "electronic energy, and free energy at 200, 300 and 400 °C with each gas at 1 bar, in eV": {"rev-vdW-DF2": [-3.08, -5.1, -5.33, -5.57], "r²SCAN+rVV10": [-3.04, -5.06, -5.3, -5.54], "optB88-vdW": [-3.21, -5.23, -5.47, -5.71], "RPBE": [-1.44, -3.46, -3.69, -3.93]}, "agreement": "The functionals agree on the sign at 300 °C, where they differ by up to 1.78 eV, or 36% of its mean size."}}, "decomposition_in_the_gas": {"method": "Single points in Gaussian bases in our DFT code, on PBE0-D3(BJ) structures, for the single steps that a search with the learned potential OrbMol-v2 found likeliest. Saddles have transition-state theory's rates, and bonds that break without one a ceiling, from rejoining at every collision. The rates are for 10 Pa of the vapour in 100 Pa of N2, and are forward ones alone, so less is lost where the products rejoin. Surfaces, chains and routes of several steps aren't counted, and can be far faster. Against 5 measured rates of silanes' and aluminium alkyls' eliminations at high pressure, the rates were off by a mean factor of 18.1 in ωB97M-V, 19.8 in PBE0-D3(BJ) and 86.0 in r²SCAN-D4. As free-energy barriers, in ωB97M-V, 8 differences between them of over 0.2 eV (0.68 on average) were 29% off, and 100% had the right sign. So ωB97M-V missed our pass mark (tenfold, with differences under 50% off and 85% right in sign). No transition metal's rate was checked, nor the slowing at low pressure. These rates aren't in the simulation.", "MoI4": {"fastest_at_400_°C": "MoI4 → MoI3 + I", "doubts": ["Some of these results are doubtful; see the notes after them."], "log10 of a ceiling on the calculated channels' forward rate per second at 200, 300 and 400 °C": {"ωB97M-V": [-5.8, -2.7, -0.6], "PBE0-D3(BJ)": [-8.7, -5.0, -2.5], "r²SCAN-D4": [-10.2, -6.2, -3.5], "ωB97M(2)": [-9.8, -5.8, -3.2], "CCSD(T)": [-8.4, -4.8, -2.3]}, "notes_on_the_results": {"doubts": ["ωB97M-V's energy of MoI4 → MoI3 + I is 27 kJ/mol below CCSD(T)'s 251 (both electronic), so the main value is unsure."]}}, "(CH3)2NNH2": {"fastest_at_400_°C": "(CH3)2NNH2 → N(CH3)2 + NH2", "log10 of a ceiling on the calculated channels' forward rate per second at 200, 300 and 400 °C": {"ωB97M-V": [-9.6, -4.9, -1.7], "PBE0-D3(BJ)": [-8.5, -4.0, -1.1], "r²SCAN-D4": [-6.3, -2.5, 0.1], "ωB97M(2)": [-10.2, -5.3, -2.0], "CCSD(T)": [-9.4, -4.7, -1.6]}}}}, "simulated_growth": {"about": "Simulated every 25 °C. Growth is the metal's atoms a nm² in the last cycle, and counts from 0.15. It's unlimited, as in chemical vapour deposition, if it's over 30 or if a dose of the precursor by itself still deposits over a quarter as much after 200 to 1,900 s of it, on the shared steps, which lack any traps or routes that this cycle's add. That deposit may then still be changing, by tenfold or more. What one reactant deposits otherwise is named at about that share, and etching is a net loss of the metal. Such rates assume an endless supply of gas. Self-limited growth needn't be saturated, since the cycle may clear the residues that stop a reactant by itself. A window is where growth is self-limited, the metal's share of the deposit is within 9 at.% of the film's, the precursor doesn't go on depositing with its residues, and no foreign solid is named. One is named only if it's favoured at the end of every dose (in unlimited growth, of the precursor's), among the elements and the incomplete set of compounds, nearly all binary, that were calculated. The face also has to hold over one atom a nm² of each of its foreign elements, even if only in whole ligands, so a solid may be favoured within a window too. Of several, the one that gains most for each of its atoms is named, though another may be more stable. All four functionals put every checked deposition from a halide, a carbonyl or RuO4 too far uphill, by about half of its enthalpy's mean size, so a lack of growth, or etching, may be false even where they agree.", "doubt": "On a nitride the model has only some of the states through which a real cycle may run, and the metal has to lose its halogens and organic ligands before it joins the film. That can decide the outcome, so a lack of growth may be false. In rev-vdW-DF2 a deposit of another composition grows at 425 to 650 °C, which doesn't count as the film. At 425 °C the solids gain 0.31 N for each Mo. Any metal from the precursor by itself grows at this compound face's rates, though it would soon cover the face, so such growth may be false. MoI3 leaves as fast as its vapour pressure in the model allows at 400 to 500 °C in rev-vdW-DF2; 425 to 550 °C in r²SCAN+rVV10; 425 to 525 °C in optB88-vdW. That rate is an upper bound, and the pressure can be several powers of ten off, so any etching, onset or end of growth there is unsure. In rev-vdW-DF2 MoI4's dose is over 10,000 times its vapour pressure at 50 to 75 °C, so it would probably just condense there. The model doesn't let it, so any growth there may be false. Near or below the simulated amounts of C*, DFT's layers rebuild the face or react, so their saturation is unsure, and a real face may go on reacting.", "rev-vdW-DF2": {"outcomes": {"50 to 125 °C": "no growth of Mo2N, with solid MoI2 favoured", "150 to 325 °C": "no growth of Mo2N, with solid C favoured", "350 to 400 °C": "unlimited growth, with solid C favoured", "425 to 650 °C": "unlimited growth, off the film's composition, with solid C favoured"}, "°C": [100, 150, 200, 250, 300, 350, 400], "Mo in a cycle": [0, 0, 0, 0, 0, 0.16, 0.67], "N in a cycle": [0, 0.0059, 0.03, 0.014, 0.0084, 0.085, 0.29], "Mo from the precursor alone": [0, 0, 0, 0.02, 0.23, 1.9, 11], "still_changing_in_the_last_cycle": "225 to 250 and 350 to 450 °C", "earlier_cycles_that_did_grow_where_the_last_doesn't,_if_ten_or_more": {"275 °C": 19, "300 °C": 17, "325 °C": 12}, "at_325_°C_where_the_cycles_give_no_growth": {"left_on_each_nm2": {"CH3NC*": 6.3, "N*": 5.6, "C*": 0.46}, "most_limiting_step": "CH3NC* → CN* + CH3*, in the dose and purge of (CH3)2NNH2. Its barrier on the bare face is 1.33 eV. Made ten times faster both ways, it raises the growth a few cycles later from 0.015 to 0.063, the most of 25 tried that pile up no residue. Over the last 20 of 200 more cycles the mean growth is 0.14 with that haste, and 0.025 without."}}, "r²SCAN+rVV10": {"outcomes": {"50 to 175 °C": "no growth of Mo2N, with solid MoI2 favoured", "200 °C": "no growth of Mo2N", "225 to 375 °C": "no growth of Mo2N, with solid C favoured", "400 to 450 °C": "unlimited growth, off the film's composition, with solid C favoured", "475 to 650 °C": "unlimited growth, with solid C favoured"}, "°C": [100, 150, 200, 250, 300, 350, 400], "Mo in a cycle": [0, 0, 0, 0, 0.01, 0.042, 0.15], "N in a cycle": [0, 0, 0, 0.014, 0.042, 0.042, 0.15], "Mo from the precursor alone": [0, 0, 0, 0, 0, 0.022, 0.18], "still_changing_in_the_last_cycle": "300 to 325 and 375 to 475 °C", "earlier_cycles_that_did_grow_where_the_last_doesn't,_if_ten_or_more": {"375 °C": 25}, "at_375_°C_where_the_cycles_give_no_growth": {"left_on_each_nm2": {"N*": 5.7, "C*": 5.1, "CH3NC*": 2.4, "I*": 0.22}, "most_limiting_step": "None was confirmed. Making CH3NC* → CN* + CH3* ten times faster both ways raises the growth a few cycles later from 0.11 to 0.22, the most of 19 tried that pile up no residue, but that gain fades. Over the last 20 of 200 more cycles the mean growth is 0.062 with that haste, and 0.077 without. No other step was followed so long."}}, "optB88-vdW": {"outcomes": {"50 to 100 °C": "no growth of Mo2N, with solid MoI2 favoured", "125 to 300 °C": "no growth of Mo2N, with solid C favoured", "325 to 400 °C": "unlimited growth, off the film's composition, with solid C favoured", "425 to 525 °C": "unlimited growth, with solid C favoured", "550 to 650 °C": "unlimited growth, off the film's composition, with solid C favoured"}, "°C": [100, 150, 200, 250, 300, 350, 400], "Mo in a cycle": [0, 0, 0, 0.016, 0.035, 0.44, 0.9], "N in a cycle": [0, 0.023, 0.043, 0.016, 0.035, 0.44, 0.71], "Mo from the precursor alone": [0, 0, 0, 0.011, 0.14, 1.1, 6.9], "still_changing_in_the_last_cycle": "175 to 275 and 350 to 450 °C", "earlier_cycles_that_did_grow_where_the_last_doesn't,_if_ten_or_more": {"275 °C": 12, "300 °C": 20}, "at_300_°C_where_the_cycles_give_no_growth": {"left_on_each_nm2": {"CH3NC*": 6.2, "N*": 5.7, "C*": 0.61}, "most_limiting_step": "CH3NC* → CN* + CH3*, in the dose and purge of (CH3)2NNH2. Its barrier on the bare face is 1.29 eV. Made ten times faster both ways, it raises the growth a few cycles later from 0.035 to 0.091, the most of 19 tried that pile up no residue. Over the last 20 of 200 more cycles the mean growth is 0.14 with that haste, and 0.042 without."}}, "RPBE": {"outcomes": {"50 to 275 °C": "no growth of Mo2N", "300 to 425 °C": "unlimited growth, off the film's composition", "450 to 650 °C": "unlimited growth, off the film's composition, with solid C favoured"}, "°C": [100, 150, 200, 250, 300, 350, 400], "Mo in a cycle": [0, 0, 0, 0.025, 0.29, 2.6, 16], "N in a cycle": [0, 0, 0, 0, 0, 0.032, 0.12], "Mo from the precursor alone": [0, 0, 0, 0, 0.12, 1.8, 15], "still_changing_in_the_last_cycle": "475 to 500 °C", "at_275_°C_where_the_cycles_give_no_growth": {"left_on_each_nm2": {"N*": 5.7, "I*": 5.6}, "most_limiting_step": "2 I* → I2(g), in the dose and purge of MoI4. Its barrier on the bare face is 4.12 eV. Made ten times faster both ways, it raises the growth a few cycles later from 0.09 to 0.79, the most of 11 tried that pile up no residue. Over the last 20 of 200 more cycles the mean growth is 0.6 with that haste, and 0.083 without."}}, "rev-vdW-DF2, if every adsorbate crowds every other": {"50 to 275 °C": "no growth of Mo2N", "300 to 475 °C": "unlimited growth, off the film's composition", "500 to 650 °C": "unlimited growth, off the film's composition, with solid C favoured"}, "rev-vdW-DF2, if a metal atom can join or leave the film with one halogen, as at a kink": {"50 to 125 °C": "no growth of Mo2N, with solid MoI2 favoured", "150 to 325 °C": "no growth of Mo2N, with solid C favoured", "350 to 400 °C": "unlimited growth, with solid C favoured", "425 to 650 °C": "unlimited growth, off the film's composition, with solid C favoured"}}, "one_simulated_cycle": {"about": "Cycle 100 of rev-vdW-DF2's simulation at 350 °C, on each nm². Only the largest amounts are given.", "doses": [{"dose": "MoI4", "gases_given_off_less_taken_up": {"I2(g)": 0.31, "MoI4(g)": -0.16, "I(g)": 0.0067, "HCN(g)": 0.006, "H2(g)": 0.0056}, "left_after_its_purge": {"N*": 5.6, "CH3NC*": 4.8, "C*": 2.4}, "change_in_solids": {"Mo2N(s)": 0.16, "MoN(s)": -0.16}}, {"dose": "(CH3)2NNH2", "gases_given_off_less_taken_up": {"H2(g)": 0.15, "(CH3)2NNH2(g)": -0.085, "CH3NCH2(g)": 0.077, "HCN(g)": 0.015}, "left_after_its_purge": {"N*": 5.6, "CH3NC*": 4.8, "C*": 2.4}, "change_in_solids": {"MoN(s)": 0.17, "Mo2N(s)": -0.085}}]}, "simulated_window_up_to_400_°C": {"rev-vdW-DF2": "none", "r²SCAN+rVV10": "none", "optB88-vdW": "none", "RPBE": "none", "agreement": "No functional has one.", "rev-vdW-DF2, if every adsorbate crowds every other": "none", "rev-vdW-DF2, if the steps whose tops weren't found have no barrier": "none", "rev-vdW-DF2, if a metal atom can join or leave the film with one halogen, as at a kink": "none"}}